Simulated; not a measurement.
{"subject": "Segregation of P in place of Ni to the coincidence interface of Pnma NiSi(010) with Ta-terminated WC-type TaN(0001)", "series": ["Guests in place of Ni at the coincidence interface of Pnma NiSi(010) with Ta-terminated WC-type TaN(0001), in which the guest changes", "P in place of Ni at the interfaces of NiSi (MnP type), in which the other material or the faces that meet changes"], "method": "Plane-wave PAW r²SCAN, at a cutoff of 510 eV, with no spin–orbit coupling, zero-point energy or entropy. The periodic cell has 277 sites and one guest for every 1.42 nm² of the interface, 7.6 Å from its images. Its size is fixed, and its second interface, whose atoms are held, is 12.4 Å away across the NiSi. The learned potential PET-MAD proposed forms at the interface from 97 starts. r²SCAN relaxed 7 of those forms, mostly the likeliest to be lowest. The perfect crystal, in a cell of 96 sites, was searched likewise. Throughout, the perfect crystal included, the guest replaces one Ni atom. It may prefer another sort of site, which isn't compared here. A guest beside a vacancy wasn't tried, and a large one may lie lower there. Nor was it tried on the sites of the TaN or inside that, where it may lie lower. Relaxations ran to 0.015 eV/Å, looser than the program's default, on 3 k-points with a Gaussian smearing of 0.25 eV. Each energy is a single point on 19 k-points, at a smearing of 0.15 eV, with a search for lower electronic states, extrapolated to no smearing. In those the program solves a few k-points and interpolates to the rest, which isn't its default, and the search's trials take a coarser mesh. The other cells' meshes are about as dense. The other methods are such single points on r²SCAN's lowest structures, scaled to their own volume of NiSi: PBEsol (480 eV, lengths × 0.9978) and RPBE (480 eV, lengths × 1.0162). Neighbours are an element's atoms up to 1.25 times as far as its nearest. A segregation energy is a form's energy less that of the guest's lowest form in the perfect crystal, so a negative one means that the interface binds it. Whether the guest would dissolve or precipitate isn't tested.", "known_errors": "In our tests on 6 cases at interfaces, twice the area moved the lowest segregation energy by 0.04 eV on average (8% of the mean size, and at most 0.11 eV), and the change in the work of separation by 0.07 eV on average (8% of the mean size, and at most 0.18 eV). Harder searches on other potentials found a form over 0.05 eV lower, in the bulk or at the interface, in none of 20 random cases, and on the faces in 4 of 20. None of those tests had a compound wire or SiO2. ", "lab_check": "Too few measurements could be compared to pass or fail our segregation energies at interfaces. Against the only one, a loosely measured enthalpy at Al's interface with Al₂O₃, r²SCAN bound the guest too weakly, by 57% of the measured size.", "clean_interface": {"method": "r²SCAN", "surface_cells_of_wire_and_partner": [5, 19], "angle_between_their_shortest_lattice_vectors_deg": 7.4, "wire_strain_percent": 0, "partner_principal_strains_percent": [3.5, -3.0], "wire_thickness_A": 12.4, "partner_thickness_A": 10.9, "wire_atoms_in_a_full_layer": 20, "wire_atoms_added_at_the_interface": 4, "wires_outer_layers": [{"atoms": 24, "spacing_from_the_partners_first_layer_A": 2.2}], "pairs_across_the_interface": {"Ni-N": {"shortest_A": 3.49}, "Ni-Ta": {"shortest_A": 2.49, "within_3.53_A": {"pairs_per_nm2": 27.4, "mean_A": 2.88}}, "Si-N": {"shortest_A": 3.63}, "Si-Ta": {"shortest_A": 2.53, "within_3.37_A": {"pairs_per_nm2": 25.3, "mean_A": 2.79}}}, "work_of_separation_J_m2": 4.55, "parted_face": "The faces keep the interface's own arrangement or number of atoms, so they aren't both perfect.", "work_of_adhesion_against_a_perfect_face_J_m2": 4.51, "work_of_parting_one_layer_within_the_wire_J_m2": 3.08, "found_by": "learned potentials' searches over translations and the number of the wire's formula units, with the lowest forms relaxed in r²SCAN. The orientation and termination were chosen, and the interface was kept sharp.", "antisites": "The clean interface already has Si near a site of the crystal's Ni (1.1 Å from the plane). Sites here are named by their atoms in the clean cell. So a guest or vacancy in such an atom's place is really on the other sublattice, and its binding includes that antisite's removal, while the other element in its place restores the crystal's order."}, "in_the_perfect_crystal": [{"form": "in place of Ni", "r²SCAN": {"site_without_the_guest": {"neighbours": "6 Si at a mean 2.34 Å and 4 Ni at a mean 2.67 Å", "Voronoi_volume_A3": 11.5}, "guest_off_that_site_A": 0.41, "guest_to_neighbours_A": {"Si": [2.26, 2.26, 2.39, 2.42, 2.64, 2.64], "Ni": [2.44, 2.49]}, "guest_Voronoi_volume_A3": 12.6, "largest_move_of_the_host_A": 0.38, "guest_Bader_charge_e": -1.4}}], "at_the_interface": [{"form": "in place of Ni, 1.1 Å from the plane", "such_places_per_nm2": 0.7, "r²SCAN": {"site_without_the_guest": {"neighbours": "3 Si at a mean 2.31 Å, 3 Ni at a mean 2.52 Å and 3 Ta at a mean 2.80 Å", "Voronoi_volume_A3": 12.6}, "guest_to_neighbours_A": {"Ni": [2.28, 2.43, 2.77], "Si": [2.39, 2.49, 2.5], "Ta": [2.53, 2.6, 3.09]}, "guest_Voronoi_volume_A3": 13.2, "largest_move_of_the_host_A": 0.2, "guest_Bader_charge_e": -1.1, "segregation_energy_eV": -2.65}}, {"form": "in place of Ni, 0.9 Å from the plane (the roomiest site)", "such_places_per_nm2": 0.7, "r²SCAN": {"site_without_the_guest": {"neighbours": "4 Si at a mean 2.39 Å, 3 Ni at a mean 2.58 Å and 3 Ta at a mean 2.85 Å", "Voronoi_volume_A3": 13.2}, "guest_off_that_site_A": 0.67, "guest_to_neighbours_A": {"Ni": [2.21, 2.4], "Ta": [2.49, 2.71, 2.73], "Si": [2.5, 2.59, 2.6, 2.78]}, "guest_Voronoi_volume_A3": 13.3, "largest_move_of_the_host_A": 0.39, "guest_Bader_charge_e": -0.94, "segregation_energy_eV": -2.4}}, {"form": "in place of Ni, 0.8 Å from the plane", "such_places_per_nm2": 0.7, "r²SCAN": {"site_without_the_guest": {"neighbours": "4 Si at a mean 2.35 Å, 3 Ni at a mean 2.57 Å and 3 Ta at a mean 2.85 Å", "Voronoi_volume_A3": 12.5}, "guest_off_that_site_A": 0.68, "guest_to_neighbours_A": {"Ni": [2.33, 2.54], "Si": [2.35, 2.41, 2.91], "Ta": [2.47, 2.67, 2.76]}, "guest_Voronoi_volume_A3": 14.1, "largest_move_of_the_host_A": 0.69, "guest_Bader_charge_e": -1.13, "segregation_energy_eV": -1.93}}, {"form": "in place of Ni, 1.0 Å from the plane", "such_places_per_nm2": 0.7, "r²SCAN": {"site_without_the_guest": {"neighbours": "6 Si at a mean 2.36 Å, 2 Ni at a mean 2.66 Å and 2 Ta at a mean 2.92 Å", "Voronoi_volume_A3": 12.0}, "guest_off_that_site_A": 1.01, "guest_to_neighbours_A": {"Ni": [2.19], "Si": [2.29, 2.31], "Ta": [2.49, 2.53, 2.96]}, "guest_Voronoi_volume_A3": 13.8, "largest_move_of_the_host_A": 0.44, "guest_Bader_charge_e": -1.43, "segregation_energy_eV": -1.9}}, {"form": "in place of Ni, 1.1 Å from the plane", "such_places_per_nm2": 0.7, "r²SCAN": {"site_without_the_guest": {"neighbours": "5 Si at a mean 2.38 Å, 2 Ni at a mean 2.68 Å and 3 Ta at a mean 2.80 Å", "Voronoi_volume_A3": 12.8}, "guest_off_that_site_A": 0.33, "guest_to_neighbours_A": {"Ni": [2.24], "Si": [2.35, 2.4, 2.44], "Ta": [2.48, 2.63, 2.68]}, "guest_Voronoi_volume_A3": 13.6, "largest_move_of_the_host_A": 0.66, "guest_Bader_charge_e": -1.3, "segregation_energy_eV": -1.84}}, {"form": "in place of Ni, 1.0 Å from the plane", "such_places_per_nm2": 0.7, "r²SCAN": {"site_without_the_guest": {"neighbours": "5 Si at a mean 2.42 Å, 3 Ni at a mean 2.63 Å and 3 Ta at a mean 2.95 Å", "Voronoi_volume_A3": 12.7}, "guest_off_that_site_A": 0.63, "guest_to_neighbours_A": {"Ni": [2.28, 2.41, 2.61], "Si": [2.32, 2.62], "Ta": [2.63, 2.63, 2.8]}, "guest_Voronoi_volume_A3": 14.2, "largest_move_of_the_host_A": 0.78, "guest_Bader_charge_e": -1.0, "segregation_energy_eV": -1.79}}, {"form": "in place of Ni, 0.9 Å from the plane (the tightest site)", "such_places_per_nm2": 0.7, "r²SCAN": {"site_without_the_guest": {"neighbours": "3 Si at a mean 2.22 Å, 4 Ni at a mean 2.52 Å and 3 Ta at a mean 2.66 Å", "Voronoi_volume_A3": 11.2}, "guest_to_neighbours_A": {"Ni": [2.19, 2.32, 2.43], "Si": [2.33, 2.42, 2.53], "Ta": [2.46, 2.48, 2.88]}, "guest_Voronoi_volume_A3": 11.4, "largest_move_of_the_host_A": 0.23, "guest_Bader_charge_e": -1.16, "segregation_energy_eV": -1.29}}], "lowest_form": {"segregation_energy_eV": {"r²SCAN": -2.65, "PBEsol": -2.61, "RPBE": -2.3}, "agreement": "The methods agree on the sign. In r²SCAN, PBEsol and RPBE the interface binds the guest. They span 0.35 eV, or 13% of the largest."}, "cohesion": {"method": "The cell is parted between its two materials by 13 Å of vacuum, with a dipole correction, and relaxed. The change in the work of separation is the guest's energy on the faces less that in its lowest form at the interface (Rice and Wang's measure), so a positive one strengthens it and a negative one embrittles it. This is ideal brittle parting, with no plasticity, and it matters only as far as the guest gathers there. r²SCAN relaxed 7 forms on the faces, all but one from the potential. The two materials stay joined at the cell's second interface.", "lab_check": "This sort missed its lab check, of the sign of a guest's effect on adhesion. With the guest in the lowest form that counted on either face, r²SCAN (in some cases r²SCAN+rVV10) had the right sign in 12 of 13 cases where it lowers a measured adhesion, and in 6 of 11 where it raises one (3 of 11 before we found values on oxides' faces unsound, and stopped counting them). With the guest kept on the wire's face those were 9 of 13 and 9 of 11. Most of the measurements are loose, and a bare face can be far more reactive than a real one.", "doubts": ["Some of these results are doubtful; see the notes after them."], "with_the_guest_on_the_face_of_the_wire": {"form": "0.7 Å beyond the outermost plane of the face of NiSi, with one Ni site left empty 1.7 Å away", "r²SCAN": {"site_without_the_guest": {"neighbours": "3 Si at a mean 2.20 Å and 4 Ni at a mean 2.52 Å"}, "guest_off_that_site_A": 1.67, "guest_to_neighbours_A": {"Si": [2.2, 2.27], "Ni": [2.23, 2.69]}, "largest_move_of_the_host_A": 0.21, "guest_Bader_charge_e": -1.12, "change_in_work_function_eV": 0.04, "segregation_energy_eV": -4.2}, "change_in_work_of_separation_eV_per_guest": {"r²SCAN": -1.55, "PBEsol": -1.28, "RPBE": -1.37}, "at_this_coverage": {"r²SCAN": {"J_m2": -0.17, "percent_of_the_clean_work": -3.8}}, "agreement": "The methods agree on the sign. In r²SCAN, PBEsol and RPBE it lowers the work of this parting, which isn't the easiest. They span 0.27 eV, or 17% of the largest."}, "with_the_guest_on_the_face_of_the_other_material": {"form": "1.8 Å beyond the outermost plane of the face of TaN, with one Ni site left empty on the other face", "r²SCAN": {"site_without_the_guest": {"neighbours": "3 Si at a mean 2.20 Å and 4 Ni at a mean 2.52 Å"}, "guest_to_neighbours_A": {"Ta": [2.45, 2.47, 2.57], "N": [3.24]}, "largest_move_of_the_host_A": 0.2, "guest_Bader_charge_e": -1.08, "change_in_work_function_eV": 0.1, "segregation_energy_eV": -5.48}, "change_in_work_of_separation_eV_per_guest": {"r²SCAN": -2.83, "PBEsol": -2.47, "RPBE": -2.71}, "at_this_coverage": {"r²SCAN": {"J_m2": -0.32, "percent_of_the_clean_work": -7.0}}, "agreement": "The methods agree on the sign. In r²SCAN, PBEsol and RPBE it lowers the work of separation of the interface. They span 0.36 eV, or 13% of the largest."}, "notes_on_the_results": {"doubts": ["In r²SCAN, on the faces, the cell without the guest is magnetic, which may be an artefact.", "The clean NiSi parts more easily within itself, so this isn't where the joint would break, and its own atoms may also gain by staying on the other face."]}}, "structure": {"about": "The lowest form at the interface, relaxed in r²SCAN, in Å, from the guest outwards. The interface is normal to z.", "cell": [[5.11, 5.57, 0.0], [-15.33, 11.14, 0.0], [-0.8, 1.39, 23.283]], "atoms": "P 0.00 0.00 0.00; Ni 2.01 -1.04 -0.26; Si 0.19 -1.32 -1.98; Ni -2.14 1.14 0.07; Si 0.99 2.28 0.04; Si -1.42 -2.05 -0.18; Ta -1.37 -0.04 2.13; Ta 1.58 0.34 2.04; Ni -0.71 1.93 -1.86; Ta 0.52 -2.29 2.01; Si -2.51 0.41 -2.02; Ni 3.13 1.32 -0.01; Ta -0.33 2.66 2.17; Si 2.80 0.39 -2.06; Ni -3.41 -0.98 -0.26; Si -1.63 3.31 -0.03; N -0.01 0.99 3.56; Ni -0.87 -0.13 -3.60; Ni 1.87 2.64 -1.97; Si 0.83 1.37 -3.56; Ni 1.76 -2.95 -2.06; Ni -0.72 -3.46 -2.01; N -1.07 -1.65 3.56; Si 0.63 -4.07 -0.17; Ni 1.70 -0.81 -3.71; Ta -2.49 -2.60 2.13; N 1.89 -1.33 3.51; Si 4.26 -0.70 -0.06; Si 3.04 -3.24 -0.15; Ta 3.47 -2.00 2.08; Si 0.09 4.14 -1.87; Si -4.40 1.27 -0.07; Ta -3.26 2.46 2.09; Ni -3.42 2.61 -1.76; N -2.96 0.73 3.56; Si -1.72 -2.32 -3.70; Ta -4.30 -0.26 2.12; N 2.96 1.30 3.54; Si -1.82 3.20 -3.44; Ta 4.55 0.63 2.13; Ni -3.47 -0.86 -3.61; Ta -1.35 0.03 5.00; Ta 1.62 0.32 4.96; N 1.06 3.65 3.60; N -1.89 3.37 3.60; N 0.82 -3.95 3.51; Ta 0.54 -2.31 4.94; Si 0.06 -1.41 -5.31; Si 3.32 -2.39 -3.76; Ni -0.85 1.97 -5.16; Ta 2.40 -4.65 1.98; Si 0.75 -4.17 -3.73; Ta -0.27 2.67 5.01; Ni 4.21 -0.14 -3.83; Si 5.10 -1.37 -2.20; Si -4.39 1.37 -3.44; Si -2.53 0.48 -5.21; Ta -2.11 5.00 2.14; Ni -3.39 4.81 -0.08; Ni 4.27 -3.60 -2.05; Si 2.61 0.46 -5.41; Ni -6.05 -0.14 -0.22; N 4.86 -1.04 3.53; Si 2.56 -5.16 -2.08; Ni 1.71 2.65 -5.26; Ta -2.42 -2.61 4.99; Ni -5.23 3.28 0.11; N 3.77 -3.67 3.50; Ta 3.50 -2.01 4.95; Ta -3.22 2.38 5.00; Ni 1.72 -2.94 -5.43; Si 5.63 -3.09 -0.15; N 0.01 1.01 6.43; Ni -0.82 -3.60 -5.42; Ta -4.30 -0.26 5.01; Si -0.01 4.15 -5.16; Ni -6.06 1.95 -1.84; Ni 6.57 -0.76 -0.46; Ni -3.43 2.63 -5.13; N -1.06 -1.63 6.43; N -4.83 3.09 3.56; Ta 4.58 0.62 4.97; Si -2.62 5.99 -1.82; N 1.90 -1.33 6.39; Ta -6.15 2.06 2.12; Ni -3.54 4.70 -3.50; N -5.88 0.42 3.60; Si -5.18 4.20 -1.89; Ni 4.02 -5.67 -0.29; Ni -0.95 -0.11 -6.91; Ta 6.45 -1.73 2.05; Ni -6.08 -0.16 -3.47; Si 0.74 1.39 -6.88; N -2.95 0.72 6.45; N 2.97 1.31 6.41; Ta 2.43 -4.65 4.93; Ta 5.39 -4.35 2.08; Ni 1.59 -0.82 -7.03; Ta -5.09 4.79 2.12; Ta -2.14 5.03 5.02; N 1.09 3.65 6.45; N -1.88 3.36 6.46; Si -1.81 -2.27 -6.95; N 0.82 -3.96 6.39; Si 5.12 -1.42 -5.51; Ni 6.78 -2.87 -2.11; N -3.72 5.72 3.58; N 2.71 -6.31 3.51; Ni -3.53 -0.80 -6.84; Si -1.81 3.26 -6.79; Ni 6.73 -0.81 -3.81; Ni 4.26 -3.61 -5.49; Si 2.59 -5.13 -5.48; Ni 4.13 -5.71 -3.75; Ta -1.34 0.03 7.88; Ta 1.63 0.33 7.84; Si 5.80 -4.17 -3.76; Si -7.51 3.01 -0.04; N 4.86 -1.04 6.40; Ni -6.00 1.95 -5.09; Si -4.85 6.54 -0.15; Ta 0.55 -2.31 7.85; Ta -6.17 2.10 5.01; Si -4.43 1.38 -6.80; Si 3.28 -2.37 -7.20; N 3.78 -3.67 6.38; Ni 4.14 -0.17 -7.19; Si 0.72 -4.24 -7.10; Si -2.58 6.01 -5.14; Ta 6.47 -1.71 4.95; Ta -0.26 2.67 7.89; N 6.78 -3.37 3.51; Si -5.15 4.12 -5.16; Ta 4.33 -6.92 2.12; Si 6.31 -5.66 0.00; Si 8.17 -2.30 -0.13; Si -7.06 3.21 -3.48; Ni -6.69 5.28 -0.14; Ta 5.40 -4.35 4.95; Ta -5.09 4.74 5.00; N -4.82 3.08 6.45; Ta -3.90 7.39 2.12; Ta -2.41 -2.60 7.88; Ni -0.87 2.02 -8.43; N -5.90 0.43 6.46; Ta 3.50 -2.01 7.84; Si -0.06 -1.34 -8.72; Si 5.08 -6.93 -2.03; Ta -3.22 2.38 7.91; Si -2.57 0.48 -8.49; Ni -6.16 5.42 -3.55; N -7.73 2.79 3.58; Si -4.48 6.90 -3.60; Ni -3.52 4.71 -6.79; Ta -4.30 -0.26 7.91; N 5.70 -6.01 3.56; Si 2.41 0.53 -8.70; Ni 1.65 2.78 -8.50; Ta 4.58 0.63 7.84; Ni -6.09 -0.14 -6.78; Ni 6.81 -2.94 -5.43; Ni -8.68 2.51 -1.95; Si 7.46 -5.08 -2.02; N -6.67 5.44 3.55; N 0.04 0.98 9.27; Ni 1.58 -2.97 -8.75; N 2.71 -6.31 6.39; N -3.75 5.72 6.45; Ta 2.43 -4.65 7.83; Ni -3.40 2.63 -8.39; Ta -8.02 4.48 2.13; Ni -0.98 -3.54 -8.70; Si 8.41 -2.34 -3.68; N -1.04 -1.63 9.30; N 1.94 -1.32 9.25; Ta 8.43 -4.02 2.01; Si -0.07 4.27 -8.55; Ni 5.40 -7.89 0.05; Ta 4.32 -6.99 4.97; Ta -2.15 5.03 7.91; Ta -4.01 7.38 4.99; N -2.95 0.70 9.35; N 3.00 1.32 9.27; Ni 6.74 -0.85 -7.14; N 6.74 -3.37 6.39; Ni 6.63 -6.39 -3.70; Ni 9.20 -3.61 -1.86; N 1.11 3.64 9.31; Ni 4.22 -5.72 -7.15; N 0.82 -3.97 9.27; N -1.90 3.36 9.35; Si 5.91 -4.21 -7.14; Si 5.11 -6.99 -5.41; Si -6.90 3.18 -6.84; Ta -6.18 2.10 7.89; Ni -1.08 0.09 -10.24; Ta 6.46 -1.71 7.84; Si 0.64 1.78 -10.18; Ni -8.56 2.62 -5.27; Si 5.17 -1.45 -8.89; N -5.59 8.07 3.53; Ta 5.38 -4.35 7.83; N 5.67 -6.01 6.41; Ta -8.04 4.45 4.99; N -7.78 2.79 6.44; Ni 1.33 -0.54 -10.40; N 4.83 -1.03 9.27; Ta -5.10 4.74 7.88; Si 2.62 -5.11 -8.82; Ta 8.37 -4.05 4.95; Ni 4.32 -3.60 -8.90; Ni -5.96 1.93 -8.53; Si 7.65 -5.12 -5.33; Ni -6.06 5.39 -6.88; N 3.77 -3.67 9.25; Si -2.56 5.85 -8.53; Si -5.06 4.12 -8.46; Si -4.39 6.88 -6.91; Si -1.93 -2.14 -10.34; N -6.70 5.43 6.42; Si -2.00 2.51 -10.30; Ta 1.66 0.36 10.67; Ni -3.64 -0.60 -10.18; Ta -1.32 0.05 10.77; N -4.84 3.08 9.32; Ta 0.62 -2.29 10.71; Ni 3.85 -0.20 -10.32; Ta -0.29 2.62 10.73; N -5.90 0.43 9.33; Si 3.00 -2.37 -10.46; Si 0.44 -4.33 -10.37; Si 8.45 -2.35 -7.07; Si -4.42 1.66 -10.28; Ni 9.33 -3.61 -5.31; Ta 4.31 -6.99 7.86; Ta 3.52 -2.05 10.76; Ta -4.02 7.38 7.89; Ta -3.28 2.39 10.82; Ta 2.76 3.00 10.82; Ni 6.91 -3.00 -8.79; N -3.77 5.73 9.33; Ta -4.34 -0.33 10.80; Ni 6.77 -6.40 -7.01; Ni -3.40 4.46 -10.22; Ta 4.57 0.63 10.73; N -5.63 8.07 6.42; N 6.71 -3.36 9.25; Ni -6.15 -0.08 -10.22; Ta 2.42 -4.69 10.70; Ta -8.06 4.45 7.85; Ta -2.22 5.07 10.82; Ta 8.35 -4.05 7.85; N 7.82 -0.74 9.28; Ni -8.43 2.53 -8.45; N 5.64 -6.00 9.26; Si 5.28 -7.06 -8.73; N -7.79 2.79 9.30; Ni 6.83 -0.78 -10.44; Ta -6.19 2.10 10.76; Ta 6.39 -1.69 10.74; Ni 4.36 -5.75 -10.35; N -6.70 5.44 9.28; Ta 5.36 -4.36 10.68; Ni -5.91 4.10 -10.52; Si 6.11 -4.30 -10.44; Ta -5.15 4.76 10.76; Si -7.33 2.04 -10.39; Si 7.98 -5.35 -8.83; Si -4.89 6.26 -10.36; Ni 9.47 -3.63 -8.68; N -5.65 8.07 9.31; Ta 4.30 -6.98 10.80; Si 8.52 -2.34 -10.41; Ta -4.02 7.40 10.82; Ni 6.94 -6.69 -10.35; Ta -8.11 4.51 10.68; Ta -7.04 7.10 10.71"}, "run_times": ["relaxations with the learned potential PET-MAD, which propose the guest's sites, 3 runs (96 to 277 atoms): 225 to 1,392 s each on 16 vCPUs (AMD EPYC, Intel Xeon).", "r²SCAN relaxation, 2 runs (96 atoms): 144 to 315 s each on 8 vCPUs (AMD EPYC, Intel Xeon).", "r²SCAN single point, with a search for lower electronic states, in the DFT code, 2 runs (96 atoms): 482 to 654 s each on 8 vCPUs (AMD EPYC).", "PBEsol stresses of the perfect crystal, for its lattice, in the DFT code (8 atoms): 54 s on 16 vCPUs (AMD EPYC).", "PBEsol single point, with a search for lower electronic states, in the DFT code, 2 runs (96 atoms): 303 to 631 s each on 8 vCPUs (AMD EPYC, Intel Xeon).", "RPBE stresses of the perfect crystal, for its lattice, in the DFT code (8 atoms): 49 s on 16 vCPUs (AMD EPYC).", "RPBE single point, with a search for lower electronic states, in the DFT code, 2 runs (96 atoms): 234 to 293 s each on 8 vCPUs (AMD EPYC).", "r²SCAN relaxation, 11 runs (277 atoms): 567 to 1,987 s each on 16 vCPUs (AMD EPYC, Intel Xeon, Intel Xeon 6975P-C).", "r²SCAN single point, with a search for lower electronic states, in the DFT code, 2 runs (277 atoms): 90 to 620 s each on one H200.", "r²SCAN relaxation, 14 runs (277 atoms): 22 to 50 s each on one H100.", "r²SCAN single point, with a search for lower electronic states, in the DFT code, 10 runs (277 atoms): 92 to 619 s each on one H100.", "PBEsol single point, with a search for lower electronic states, in the DFT code, 4 runs (277 atoms): 45 to 83 s each on one H100.", "PBEsol single point, with a search for lower electronic states, in the DFT code, 2 runs (277 atoms): 42 to 70 s each on one H200.", "RPBE single point, with a search for lower electronic states, in the DFT code, 4 runs (277 atoms): 47 to 115 s each on one H100.", "RPBE single point, with a search for lower electronic states, in the DFT code, 2 runs (277 atoms): 54 to 83 s each on one H200.", "r²SCAN relaxation (277 atoms): 28 s on one H200."]}